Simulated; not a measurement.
{"formula": "VPO4·2H2O", "space_group": "P2_1/c", "property": "electric field gradients and quadrupole couplings", "method": {"name": "r²SCAN+U (U = 1 eV on V)", "program": "dft", "known_error": "In our tests on 74 crystals, none a known magnet or with a U, 83 quadrupole couplings lay typically 10% from the measured ones, but small ones can be far off, and in four salts with nearly degenerate d orbitals Fe's Mössbauer splittings were mostly 1.6 to 3 times too large."}, "notes": ["The gradients are for atoms at rest. Vzz is the tensor's principal value of largest size. A coupling is the size of eQVzz/h, for the isotope's tabulated quadrupole moment Q (Stone, IAEA, INDC(NDS)-0833, 2021). A site's number counts its element's sites in the structure's order.", "The gradients are those of the magnetic state, whose order, uneven filling of the orbitals or slight distortion can give a site a gradient or an asymmetry that the structure's symmetry forbids. Where it makes a site's atoms differ, the largest is given. An NQR line leaves out the hyperfine field of that order, which would split it.", "Our tests had no ²H. Where water or a CH₃, NH₃ or NH₄ group turns, a measured coupling is an average, and can be far smaller.", "The remaining notes are on the crystal's structure and ground state.", "In our tests on oxides, the gap in r²SCAN with a U missed measured ones by 0.5 eV on average, and was about as often too wide as too narrow.", "r²SCAN+U can choose the wrong magnetic order, or give one to a crystal that really has none."], "caution": "The crystal's structure or ground state is in some doubt; see the notes after the results.", "structure": {"cell": {"a": 5.266, "b": 10.021, "c": 9.81, "beta": 119.1}, "sites": [["V", "4e", 0.1261, 0.1731, 0.2183], ["H", "4e", 0.0979, 0.0374, 0.7435], ["H", "4e", 0.361, 0.1568, 0.5297], ["H", "4e", 0.3628, 0.5606, 0.2918], ["H", "4e", 0.4073, 0.6921, 0.0229], ["P", "4e", 0.2609, 0.6413, 0.6718], ["O", "4e", 0.0511, 0.6713, 0.7367], ["O", "4e", 0.1488, 0.7027, 0.5091], ["O", "4e", 0.1505, 0.5574, 0.243], ["O", "4e", 0.2835, 0.012, 0.1646], ["O", "4e", 0.4056, 0.1458, 0.4437], ["O", "4e", 0.4393, 0.2011, 0.7177]], "relaxed_in": "r²SCAN+U (U = 1 eV on V)", "starting_structure": "a calculated one from the Materials Project"}, "values": {"sites": {"V": {"Vzz_1e21_V_per_m2": -8.24, "asymmetry": 0.2, "Vzz_axis": "at 74° to its shortest bond (to O)", "isotope": "51V", "quadrupole_coupling_size_MHz": 10.4, "highest_NQR_line_MHz": 2.21}, "H1": {"Vzz_1e21_V_per_m2": 2.97, "asymmetry": 0.16, "isotope": "2H", "quadrupole_coupling_size_MHz": 0.205, "highest_NQR_line_MHz": 0.162}, "H2": {"Vzz_1e21_V_per_m2": 3.23, "asymmetry": 0.11, "isotope": "2H", "quadrupole_coupling_size_MHz": 0.223, "highest_NQR_line_MHz": 0.174}, "H3": {"Vzz_1e21_V_per_m2": 3.43, "asymmetry": 0.12, "isotope": "2H", "quadrupole_coupling_size_MHz": 0.237, "highest_NQR_line_MHz": 0.185}, "H4": {"Vzz_1e21_V_per_m2": 3.01, "asymmetry": 0.16, "isotope": "2H", "quadrupole_coupling_size_MHz": 0.208, "highest_NQR_line_MHz": 0.164}, "P": {"Vzz_1e21_V_per_m2": 0.58, "asymmetry": 0.73}, "O1": {"Vzz_1e21_V_per_m2": 9.36, "asymmetry": 0.18, "isotope": "17O", "quadrupole_coupling_size_MHz": 5.79, "highest_NQR_line_MHz": 1.73}, "O2": {"Vzz_1e21_V_per_m2": 9.57, "asymmetry": 0.34, "isotope": "17O", "quadrupole_coupling_size_MHz": 5.92, "highest_NQR_line_MHz": 1.74}, "O3": {"Vzz_1e21_V_per_m2": -12.9, "asymmetry": 0.65, "isotope": "17O", "quadrupole_coupling_size_MHz": 7.99, "highest_NQR_line_MHz": 2.24}, "O4": {"Vzz_1e21_V_per_m2": 9.52, "asymmetry": 0.23, "isotope": "17O", "quadrupole_coupling_size_MHz": 5.89, "highest_NQR_line_MHz": 1.75}, "O5": {"Vzz_1e21_V_per_m2": -12.8, "asymmetry": 0.63, "isotope": "17O", "quadrupole_coupling_size_MHz": 7.9, "highest_NQR_line_MHz": 2.22}, "O6": {"Vzz_1e21_V_per_m2": 9.58, "asymmetry": 0.29, "isotope": "17O", "quadrupole_coupling_size_MHz": 5.93, "highest_NQR_line_MHz": 1.75}}}, "ground_state": {"method": "r²SCAN+U", "program": "dft", "energy_above_hull_meV_per_atom": 5, "magnetic_order": "ferromagnetic"}, "notes_on_the_results": {"notes": ["By Löwdin's projections, V's d orbitals hold 3.15 electrons, and dxy + dx²−y² − (dxz + dyz)/2 − dz² is −0.66, with z along the axis of Vzz. These counts move charge from anions to cations, so they compare only between sites with like neighbours, and to about 0.03 electron. A positive imbalance makes Vzz more positive, but uneven p orbitals, which aren't counted, often outweigh it.", "The remaining notes are on the crystal's structure and ground state.", "The crystal's relaxation moved far from the starting structure.", "The electrons with a U may settle in several states, and this is the lowest that a search found in this cell."]}, "run_times": {"this_property": ["r²SCAN+U single point with electric field gradients (48 atoms, 84 k-points, spin-polarised): 86 s on 16 vCPUs (AMD EPYC).", "r²SCAN+U single point (48 atoms, 84 k-points, spin-polarised): 67 s on 16 vCPUs (AMD EPYC).", "Together these used 41 vCPU-minutes."]}}